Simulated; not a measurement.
{"material": "amorphous B₆₈Y₁₇P₁₅ oxide", "nominal_atomic_percent": {"B": 25.66, "O": 62.26, "P": 5.66, "Y": 6.42}, "how_its_cells_were_made": "The learned potential PET-MAD-S 1.6 cooled 6 melts of about 101 atoms (starting temperature 2800 to 3200 K) at 76 to 88 K/ps, with its pressure corrected to DFT's, to 45% of their starting temperature, and then to 300 K in a few ps. VASP, in r²SCAN+rVV10 without spin, then relaxed each glass's atoms and volume at 0 K. Springs kept the hot anions from pairing. So fast a quench leaves more disorder than a real glass has, and the composition may really crystallise or unmix.", "cell": "Number 1 of 6. One cell's values scatter about the glass's.", "atoms_in_the_cell": {"B": 26, "O": 63, "P": 6, "Y": 6}, "structure": {"method": "A learned potential's quench, last relaxed in r²SCAN+rVV10 by our DFT code.", "cubic_cell_side_angstrom": 10.56, "positions_angstrom": {"B": [[3.15, 8.22, 6.52], [4.35, 5.22, 2.79], [8.82, 6.55, 9.38], [2.41, 4.33, 10.48], [5.61, 5.39, 7.25], [9.57, 10.29, 0.81], [1.9, 1.6, 6.07], [1.78, 3.91, 4.84], [6.52, 10.52, 3.74], [6.19, 2.87, 5.08], [0.24, 5.36, 10.26], [0.28, 2.53, 7.74], [2.53, 0.54, 9.34], [4.56, 1.73, 8.79], [3.92, 5.37, 5.26], [4.49, 5.48, 0.35], [10.06, 4.16, 5.95], [7.9, 4.63, 4.64], [7.03, 7.49, 7.86], [4.46, 2.74, 3.37], [6.24, 3.47, 8.6], [6.44, 9.29, 9.71], [7.92, 4.15, 2.07], [0.04, 0.81, 9.5], [0.14, 6.39, 2.06], [6.95, 5.71, 0.47]], "O": [[6.36, 8.93, 0.5], [10.08, 6.02, 9.31], [2.85, 4.64, 5.53], [10.43, 9.48, 1.35], [1.24, 4.51, 9.82], [3.41, 2.01, 2.82], [4.15, 5.86, 1.63], [6.95, 2.04, 5.95], [7.18, 8.15, 6.59], [5.45, 4.1, 7.66], [8.68, 0.57, 1.4], [9.56, 0.05, 9.93], [4.77, 3.92, 2.79], [0.14, 9.88, 5.18], [5.54, 2.52, 9.42], [2.09, 8.41, 5.63], [6.09, 10.51, 2.42], [5.15, 2.22, 4.43], [10.16, 1.93, 8.81], [1.25, 7.02, 2.37], [2.84, 9.91, 8.71], [7.68, 6.07, 4.35], [6.54, 4.12, 4.86], [5.42, 8.11, 2.65], [2.36, 0.3, 5.83], [6.16, 8.36, 8.74], [3.52, 4.99, 10.08], [4.72, 1.22, 7.58], [3.42, 1.52, 9.56], [0.46, 4.38, 5.01], [10.36, 3.65, 7.21], [1.88, 7.99, 10.07], [1.3, 0.61, 9.95], [1.96, 2.5, 5.1], [5.95, 9.92, 4.76], [8.1, 8.39, 3.94], [7.54, 3.54, 8.83], [4.04, 9.65, 1.17], [8.75, 4.44, 5.73], [6.52, 6.17, 7.81], [9.44, 1.86, 5.15], [7.09, 5.16, 1.73], [0.96, 1.98, 2.24], [0.59, 8.93, 8.07], [1.37, 1.79, 7.33], [9.86, 7.08, 5.19], [6.72, 10.55, 9.3], [7.68, 0.75, 3.99], [5.73, 5.66, 10.42], [4.4, 8.52, 6.23], [4.23, 5.91, 3.99], [2.78, 7.68, 7.76], [2.11, 9.83, 3.56], [8.2, 0.06, 6.5], [8.03, 6.26, 10.44], [4.84, 5.86, 6.17], [2.03, 4.06, 3.3], [9.47, 6.57, 2.73], [0.03, 5.46, 1.04], [8.38, 3.96, 3.38], [2.55, 3.44, 0.97], [8.32, 3.15, 1.24], [8.44, 7.44, 8.41]], "P": [[1.63, 9.77, 4.97], [8.87, 7.09, 4.05], [2.17, 2.87, 2.35], [8.15, 1.17, 5.47], [1.91, 8.59, 8.7], [5.4, 9.27, 1.69]], "Y": [[9.44, 1.97, 2.86], [7.84, 1.79, 10.05], [5.94, 7.63, 4.74], [5.84, 10.06, 7.06], [1.9, 8.86, 1.6], [9.46, 8.65, 6.62]]}}, "density": {"method": "The volume that VASP's r²SCAN+rVV10 gave after the learned potential's quench.", "known_error": "It was 4% from the measured density (root mean square) in 45 oxide glasses and dense films.", "g_per_cm3": 2.83}, "thermal_conductivity": {"method": "Calculated by the harmonic theory of Allen and Feldman, in r²SCAN+rVV10 without spin, by our plane-wave PAW DFT code. That relaxed the cell's atoms again at its volume, to 0.003 eV/Å, and found its force constants by perturbation theory, at 500 eV and Γ. They were interpolated to 4×4×4 wavevectors, with the long-ranged forces of the Born charges. A mode's diffusivity sums its couplings to the others by the heat flux, and we gave that sum's delta function a Gaussian's standard deviation of 1.8 meV, which is four spacings of the lower half of the modes. The modes have Bose–Einstein statistics, and the structure is frozen at every temperature. Anharmonicity, the long free paths of sound waves, any electrons' heat and a film's interfaces are left out.", "known_error": "It usually reads low, and it failed its check on films. For about 55 bulk oxide glasses at room temperature, it gave a median 0.8 of the measured value, and 0.65 to 1.1 for eight in ten. About a quarter of those were measured as diffusivities, which we multiplied by our own heat capacities. For 19 oxide and nitride films the median was 0.8 too, but that range was 0.5 to 1.6, and it predicted the changes between one laboratory's films no better than assuming none. In–Zn and In–Ga–Zn oxides read 0.45 to 0.75, and no oxide of Hf or Zr could be checked. Other temperatures are nearly unchecked, and the cold values can be much lower still, as Si₃N₄'s was at 100 K.", "at_300_k_w_per_m_k": 0.584, "along_x_y_and_z_at_300_k_w_per_m_k": [0.68, 0.455, 0.618], "by_temperature_w_per_m_k": {"100 K": 0.312, "150 K": 0.41, "200 K": 0.481, "250 K": 0.538, "300 K": 0.584, "400 K": 0.657, "500 K": 0.709, "600 K": 0.748}}, "dielectric_response": {"method": "Perturbation theory in r²SCAN+rVV10 by our DFT code, on a shifted 2×2×2 mesh, with the ions' part from the harmonic modes at Γ. One soft mode can dominate that part in a cell.", "known_error": "These weren't themselves checked against measurements. In 356 oxide cells both constants were a median 2% above those of a method in VASP, whose static constant erred by about 25% against measured oxides. That one was 1.6 to 1.8 times too high for five of nine films with much La or Zr, and only 0.4 to 0.6 of the four highest measured constants, those of Nb₂O₅, SrTa₂O₆, LaLuO₃ and a bismuth borate.", "electronic_dielectric_constant": 2.59, "static_dielectric_constant": 5.61, "mean_born_charges_e": {"B": 2.36, "O": -1.65, "P": 3.54, "Y": 3.61}}, "run_times": ["r²SCAN+rVV10 relaxation, perturbation theory with a field and Allen–Feldman sums in our DFT code (101 atoms): 385 s on 16 vCPUs (AMD EPYC)."]}